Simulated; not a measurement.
{"film": "organosilicate glass (SiCOH) with CH₂ as a quarter of its bridges", "gas": "CO₂", "method": "Plane-wave PAW DFT in VASP 6.6.1, at Γ, in fixed periodic cells with one neutral molecule or atom of the gas. The learned potential PET-MAD-S 1.6, with D3, proposed the sites and paths, and chose the optimiser's steps. Any structure here was then relaxed on r²SCAN+rVV10's own forces, with a cutoff of 400 eV and VASP's standard PAW datasets for most non-metals. Those settings also gave the vibrations, and leave multiple bonds such as N₂'s about 1% too long. Energies are single points at those structures, with more accurate datasets and a cutoff of 600 eV, in r²SCAN+rVV10, rev-vdW-DF2, PBE0-D3(BJ) and r²SCAN. The last lacks long-range dispersion, and any of them may prefer another site or path than the first's. Spin is assumed to be absent. Energies have no zero-point or thermal term, unless they say so.", "cells": "The film is modelled by 5 periodic cells, with no surface, which were chosen from 12 for a low energy and a wide gap. Each was built from chosen groups, with no dangling bond, by Wooten, Winer and Weaire's bond switching on our own rough springs, at a chosen 1.75 g/cm³, so its chemistry is assumed, and a deposited film has more defects. The learned potential PET-MAD-S 1.6 then relaxed each, with or without a brief anneal, and kept whichever of 50 or more local disturbances lowered it, and r²SCAN+rVV10 relaxed it to zero stress. This case tried 5 of them, with their atoms relaxed again in VASP.", "check_against_measurements": "This case has no verdict of its own. r²SCAN+rVV10's medians, with zero-point energy, were compared with measurements by marks that were set beforehand. For He, Ne, H₂, O₂, Ar and N₂ in plain, melt-quenched amorphous SiO₂ they're 0.07 eV from silica glass's heats of solution on average, and five bind too strongly. That passes the mark of 0.1 eV, but is 64% of their mean size, so it shows little more than that they're small. SiO₂ of ordinary density that was built by bond switching does the same.", "known_errors": "These are in r²SCAN+rVV10, with percentages of the values' mean size. A case's cells scatter by 0.12 eV (33%) on average, as a standard deviation, so a median of five is itself rough. In cells of 22 films, nearly all of light elements, eight k-points, relaxing at the final settings, or single points in a second code (our DFT code) each moved the value by at most 0.006 eV (under 2%) on average, as did eight copies of the cell with one molecule, in the learned potential. A harder search from another seed found a site more than 0.05 eV lower in 1 of 30 cells, by 0.38 eV (57% of that one).", "film_alone": {"atoms_in_a_cell": {"Si": 32, "C": 16, "O": 48, "H": 32}, "density_g_per_cm3": 1.84, "median_gap_at_Γ_eV": {"r²SCAN+rVV10": 5.43, "rev-vdW-DF2": 4.61, "PBE0-D3(BJ)": 7.08, "r²SCAN": 5.59}}, "definitions": "A cell's energy of solution is that of moving one molecule or atom from the vacuum to the lowest site found in that cell, and is negative where it binds. The gas has to stay whole, with no new covalent bond, though it may bind to a metal's ion, and H₂O, NH₃, HF and H₂ to any cation. The potential relaxed it from dozens of starts in each cell, and r²SCAN+rVV10 from the lowest few of those. A real film also has rare sites that cells so small lack, which could hold the first of a gas more tightly. The gas's vibrations are harmonic, with the film held. One whose force constant is negative or under 0.05 eV/Å² is listed as soft, and is raised to that wherever it's used. The film's strain energy is that of its atoms as they stand, with the gas taken away, minus the relaxed film's. Two of the film's atoms count as bonded up to 0.33 Å beyond their covalent radii's sum, but not a metal to a metal, Si or Ge, nor two cations that only share an edge. A bond is listed as broken or made only if their distance also changes by more than 0.5 Å.", "cells_with_a_value": 5, "free_gas_in_r²SCAN+rVV10": {"bonds_Å": [1.168, 1.168], "wavenumbers_per_cm": [650, 650, 1350, 2420]}, "median_energy_of_solution_eV": {"r²SCAN+rVV10": -0.44, "rev-vdW-DF2": -0.38, "PBE0-D3(BJ)": -0.4, "r²SCAN": -0.17}, "methods_with_dispersion_agree": {"on_the_sign": true, "spread_eV": 0.06, "as_a_percent_of_r²SCAN+rVV10's": 14}, "r²SCAN+rVV10's_median_with_the_gas's_zero-point_energy_eV": -0.42, "by_cell": {"cell 1": {"energy_above_the_free_gas_eV": {"r²SCAN+rVV10": -0.47, "rev-vdW-DF2": -0.43, "PBE0-D3(BJ)": -0.45, "r²SCAN": -0.23}, "r²SCAN+rVV10": {"zero-point_energy_above_the_free_gas's_eV": 0.02, "gas's_wavenumbers_per_cm": ["soft", 40, 60, 80, 90, 640, 640, 1350, 2410], "gas's_bonds_Å": [1.168, 1.17], "nearest_contacts_Å": "O···H 2.75, O···H 2.81, C···O 2.95, O···H 3.03, C···O 3.06, O···H 3.16", "gas's_Bader_charge": -0.01, "from_its_centre_to_the_untouched_film's_nearest_atom_Å": 2.94, "film's_largest_move_Å": "H 0.05", "film's_strain_energy_eV": 0.01, "film's_bonds_changed": "none", "gas's_atoms_from_its_centre_Å": "C 0.01 0.00 0.00; O -0.22 -1.10 0.31; O 0.22 1.11 -0.31", "film's_atoms_within_4_Å_of_that_centre": "O 2.37 -0.82 -1.55; O 2.91 -0.39 0.91; O 0.43 -1.66 -3.05; H 2.68 2.32 -0.13; O 1.50 -1.22 3.03; H -1.14 -2.22 2.71; Si 3.60 -0.78 -0.51; Si 1.92 -0.98 -3.08; Si 2.90 -1.28 2.27"}}, "cell 2": {"energy_above_the_free_gas_eV": {"r²SCAN+rVV10": -0.44, "rev-vdW-DF2": -0.36, "PBE0-D3(BJ)": -0.4, "r²SCAN": -0.16}, "r²SCAN+rVV10": {"zero-point_energy_above_the_free_gas's_eV": 0.02, "gas's_wavenumbers_per_cm": ["soft", 50, 80, 90, 100, 630, 650, 1350, 2410], "gas's_bonds_Å": [1.167, 1.17], "nearest_contacts_Å": "O···H 2.53, O···H 2.84, O···H 2.94, O···O 3.05, C···O 3.06, C···O 3.10", "gas's_Bader_charge": -0.01, "from_its_centre_to_the_untouched_film's_nearest_atom_Å": 2.7, "film's_largest_move_Å": "H 0.16", "film's_strain_energy_eV": 0.01, "film's_bonds_changed": "none", "gas's_atoms_from_its_centre_Å": "C 0.00 0.00 0.00; O 0.24 0.19 1.13; O -0.24 -0.20 -1.13", "film's_atoms_within_4_Å_of_that_centre": "H 0.74 -2.26 1.51; O 2.66 1.24 -0.89; O -2.13 -2.22 0.36; O 2.64 -1.34 -1.33; O 0.82 3.03 -0.99; O -1.24 3.09 0.72; O -1.55 2.47 -1.82; Si -0.72 3.39 -0.79; O -3.38 -0.16 1.17; C 0.36 -3.28 1.57; Si -1.18 -3.51 0.56; H 1.03 -1.64 -3.22; Si 3.32 0.07 -1.77; Si 2.42 2.84 -1.15"}}, "cell 3": {"energy_above_the_free_gas_eV": {"r²SCAN+rVV10": -0.41, "rev-vdW-DF2": -0.38, "PBE0-D3(BJ)": -0.4, "r²SCAN": -0.18}, "r²SCAN+rVV10": {"zero-point_energy_above_the_free_gas's_eV": 0.02, "gas's_wavenumbers_per_cm": [30, 40, 60, 70, 90, 640, 640, 1350, 2410], "gas's_bonds_Å": [1.169, 1.169], "nearest_contacts_Å": "O···H 2.64, O···H 2.66, O···H 2.72, O···H 2.96, C···O 2.99, O···H 3.00", "gas's_Bader_charge": -0.02, "from_its_centre_to_the_untouched_film's_nearest_atom_Å": 3.02, "film's_largest_move_Å": "H 0.08", "film's_strain_energy_eV": 0.0, "film's_bonds_changed": "none", "gas's_atoms_from_its_centre_Å": "C 0.01 0.00 0.00; O 0.08 0.87 0.78; O -0.09 -0.87 -0.78", "film's_atoms_within_4_Å_of_that_centre": "O 2.95 -0.55 -0.02; H 2.15 0.81 2.42; H 1.97 1.38 -2.34; H 0.64 0.63 -3.27; H -1.46 -0.13 3.24; O 2.90 2.11 -0.31; H -2.55 -1.11 2.29; H -0.88 -3.47 -0.65; H 1.51 -3.31 -0.27; H -1.58 -1.74 -2.81; H -2.27 -2.92 0.25; Si 3.57 0.85 0.50; C 1.71 0.86 -3.27; H 0.80 3.86 -0.38; Si 3.37 -1.91 -0.80"}}, "cell 4": {"energy_above_the_free_gas_eV": {"r²SCAN+rVV10": -0.41, "rev-vdW-DF2": -0.38, "PBE0-D3(BJ)": -0.39, "r²SCAN": -0.17}, "r²SCAN+rVV10": {"zero-point_energy_above_the_free_gas's_eV": 0.02, "gas's_wavenumbers_per_cm": ["soft", 50, 50, 60, 100, 630, 650, 1350, 2410], "gas's_bonds_Å": [1.168, 1.17], "nearest_contacts_Å": "O···H 2.66, O···H 2.82, O···H 2.86, C···O 2.97, O···H 3.03, O···H 3.05", "gas's_Bader_charge": -0.02, "from_its_centre_to_the_untouched_film's_nearest_atom_Å": 2.9, "film's_largest_move_Å": "H 0.13", "film's_strain_energy_eV": 0.01, "film's_bonds_changed": "none", "gas's_atoms_from_its_centre_Å": "C 0.01 -0.01 0.00; O 0.42 -0.03 1.09; O -0.43 0.04 -1.09", "film's_atoms_within_4_Å_of_that_centre": "H 1.56 2.45 0.37; O 2.01 -1.97 -0.97; H -2.99 0.00 0.78; H 1.80 2.19 -1.37; H 3.23 0.48 0.06; H 0.99 -0.06 -3.34; C 1.79 2.95 -0.58; O -3.02 1.94 -1.29; Si 1.27 -3.40 -1.26; O 0.01 -3.12 -2.26; H -2.66 -0.41 -2.81; O -0.91 3.50 -1.46"}}, "cell 5": {"energy_above_the_free_gas_eV": {"r²SCAN+rVV10": -0.48, "rev-vdW-DF2": -0.39, "PBE0-D3(BJ)": -0.41, "r²SCAN": -0.17}, "r²SCAN+rVV10": {"zero-point_energy_above_the_free_gas's_eV": 0.02, "gas's_wavenumbers_per_cm": [40, 60, 80, 90, 160, 630, 640, 1350, 2410], "gas's_bonds_Å": [1.168, 1.169], "nearest_contacts_Å": "O···H 2.62, O···H 2.77, C···O 2.80, O···O 2.84, O···H 2.98, O···O 3.03", "gas's_Bader_charge": -0.02, "from_its_centre_to_the_untouched_film's_nearest_atom_Å": 2.76, "film's_largest_move_Å": "O 0.14", "film's_strain_energy_eV": 0.03, "film's_bonds_changed": "none", "gas's_atoms_from_its_centre_Å": "C 0.00 0.00 0.00; O 1.03 -0.54 0.16; O -1.03 0.53 -0.16", "film's_atoms_within_4_Å_of_that_centre": "O 0.52 1.24 -2.46; O -0.97 0.82 2.85; O -2.94 -1.46 0.50; H -0.81 -3.20 0.96; H 0.79 2.74 2.06; O 1.47 -1.10 -3.14; O -0.34 -1.70 3.22; H 0.93 -3.45 0.80; O 1.48 0.25 3.34; Si -0.82 2.02 -2.98; Si 1.74 0.49 -3.23; O -1.88 -2.85 -1.45; Si -0.04 -0.20 3.71; H -3.39 1.36 -0.93; O -1.15 3.15 -1.88; O -2.08 0.99 -3.14; H 3.05 -2.43 0.14; O -2.34 2.69 1.60; Si -3.23 -2.09 -0.96; Si -2.40 1.55 2.76"}}}, "run_times": ["r²SCAN+rVV10 relaxation and vibrations of the free gas, in VASP (3 atoms): 608 s on 16 vCPUs (Intel Xeon).", "single points in r²SCAN+rVV10, then rev-vdW-DF2, then r²SCAN, then PBE0-D3(BJ), in VASP, 16 runs (3 to 131 atoms): 222 to 1,912 s each on 16 vCPUs (AMD EPYC, Intel Xeon).", "r²SCAN+rVV10 relaxation of the film alone, in VASP, 8 runs (128 atoms): 177 to 527 s each on 16 vCPUs (AMD EPYC, Intel Xeon).", "the search for sites and paths with the learned potential PET-MAD-S 1.6, 5 runs (131 atoms): 3,291 to 10,592 s each on 16 vCPUs (AMD EPYC).", "r²SCAN+rVV10 relaxation of the gas at a site, in VASP, 20 runs (131 atoms): 236 to 1,666 s each on 16 vCPUs (AMD EPYC, Intel Xeon).", "r²SCAN+rVV10 search for the saddle at a top, in VASP, 15 runs (131 atoms): 463 to 1,635 s each on 16 vCPUs (AMD EPYC, Intel Xeon).", "r²SCAN+rVV10 relaxations from both sides of the highest top, in VASP, 5 runs (131 atoms): 904 to 1,817 s each on 16 vCPUs (AMD EPYC).", "single points in r²SCAN+rVV10, in VASP, 10 runs (128 atoms): 220 to 452 s each on 16 vCPUs (AMD EPYC, Intel Xeon).", "r²SCAN+rVV10 vibrations of the gas in the held film, in VASP, 10 runs (131 atoms): 937 to 1,744 s each on 16 vCPUs (AMD EPYC, Intel Xeon)."]}